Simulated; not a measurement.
{"formula": "Ta2MoMn", "space_group": "Pmma", "property": "relaxed structure and formation energy", "method": {"name": "r²SCAN", "program": "dft", "known_error": "On alloys and other crystals with few anions or none in our tests, it missed measured formation enthalpies by 0.05 eV per atom and volumes by 1.5% on average. Its competing phases and elements may have used any of our builds. Put on one zero, their energies agreed within 0.13 meV per atom in nine of ten, but about one magnetic run in fifty ended in another state."}, "notes": ["A learned potential took the relaxation's first steps, and DFT finished it. No distortion of lower symmetry was looked for, except any that an order of spins or orbitals brings, so the crystal may be unstable against one.", "The values with spin–orbit coupling rest on a further run, with no atom moved. All the others leave it out.", "The hull is built from a list of measured and predicted phases of these elements, in the same method. Most of those were relaxed by a learned potential and then loosely by DFT, which in a few left the potential's cell as it was.", "In our tests the cohesive energies of 22 transition metals missed by 0.4 eV per atom on average, and a compound carries its elements' errors in proportion.", "The states at the Fermi level are averaged over about 0.1 eV.", "A label such as Ta1 counts that element's sites, in the structure's order.", "The formation energy is relative to bcc Ta, bcc Mo and antiferromagnetic δ-Mn (lower in r²SCAN than its usual form)."], "structure": {"cell": {"a": 4.442, "b": 3.128, "c": 8.884}, "sites": [["Ta", "2e", 0.25, 0, 0.1156], ["Ta", "2e", 0.25, 0, 0.6332], ["Mo", "2f", 0.25, 0.5, 0.3698], ["Mn", "2f", 0.25, 0.5, 0.8808]], "relaxed_in": "r²SCAN", "before_relaxation": {"source": "a calculated one from the Alexandria database", "space_group": "Pmma", "cell": {"a": 4.474, "b": 3.151, "c": 8.909}, "sites": [["Ta", "2e", 0.25, 0, 0.1158], ["Ta", "2e", 0.25, 0, 0.6329], ["Mo", "2f", 0.25, 0.5, 0.3701], ["Mn", "2f", 0.25, 0.5, 0.8806]]}}, "values": {"formation_energy_eV_per_atom": -0.116, "energy_above_hull_meV_per_atom": 49, "cohesive_energy_eV_per_atom": 6.31, "band_gap_eV": 0.0, "states_at_fermi_level_per_eV_per_atom": 0.62, "unenhanced_sommerfeld_coefficient_mJ_per_K2_per_mol_of_atoms": 1.46, "density_g_per_cm3": 13.8, "volume_Å3_per_atom": 15.43, "magnetic_order": "none", "formation_energy_with_spin_orbit_eV_per_atom": -0.125, "band_gap_with_spin_orbit_eV": 0.0, "states_at_fermi_level_with_spin_orbit_per_eV_per_atom": 0.62, "dimensions_of_bonding": 3, "is_polar": false, "nearest_neighbours_Å": {"Ta–Mn": 2.61, "Ta–Mo": 2.72}, "neighbours": {"Ta1": "6 Mn (2 at 2.61 and 4 at 2.72 Å), 2 Mo at 2.75 Å and 6 Ta (2 at 3.03, 2 at 3.13 and 2 at 3.15 Å)", "Ta2": "2 Mn at 2.70 Å, 6 Mo (4 at 2.72 and 2 at 2.81 Å) and 6 Ta (2 at 3.13, 2 at 3.15 and 2 at 3.25 Å)", "Mo": "8 Ta (4 at 2.72, 2 at 2.75 and 2 at 2.81 Å), 4 Mo (2 at 3.13 and 2 at 3.21 Å) and 2 Mn at 3.14 Å", "Mn": "8 Ta (2 at 2.61, 2 at 2.70 and 4 at 2.72 Å), 4 Mn (2 at 3.07 and 2 at 3.13 Å) and 2 Mo at 3.14 Å"}, "lowest_mixture_of_other_formulas": [{"formula": "TaMn", "space_group": "Pm-3m", "share_of_atoms": 0.5, "formation_energy_eV_per_atom": -0.131, "structure_is_by_analogy": true}, {"formula": "TaMo", "space_group": "Pm-3m", "share_of_atoms": 0.5, "formation_energy_eV_per_atom": -0.199, "structure_is_from": "OQMD"}], "energy_above_that_mixture_meV_per_atom": 49}, "notes_on_the_results": {"notes": ["Another structure of this formula, one built by analogy with a form of Ta₂MoFe, in space group Fm-3m, lies 11 meV per atom above the crystal.", "No lower state came from starting with parallel or opposed spins."]}, "run_times": {"relaxation_and_ground_state": ["The learned potential PET-OMat, first guess at the structure, which DFT may not use (8 atoms): 6 s on 4 vCPUs (AMD EPYC).", "r²SCAN single point, 15 runs: from 7 s (8 atoms, 240 k-points, light settings) to 82 s (16 atoms, 120 k-points, spin-polarised, light settings) on 4 vCPUs, summing to 8.3 min.", "r²SCAN single point, 4 runs (16 atoms, spin-polarised, light settings): from 16 s (108 k-points) to 24 s (126 k-points) on 16 vCPUs (Intel Xeon), summing to 77 s.", "r²SCAN relaxation, 6 runs: from 7 s (8 atoms, 288 k-points, 6 steps) to 63 s (16 atoms, 140 k-points, spin-polarised, 9 steps) on 16 vCPUs (Intel Xeon), summing to 3.5 min.", "r²SCAN single point, 3 runs (8 atoms, spin-polarised, light settings): from 50 s (224 k-points) to 67 s (240 k-points) on 4 vCPUs (Intel Xeon), summing to 2.9 min.", "r²SCAN single point (16 atoms, 120 k-points, spin-polarised, light settings): 2.2 min on 16 vCPUs (Intel Xeon).", "r²SCAN single point with band energies (8 atoms, 378 k-points, bands at 318 k-points): 7 s on 16 vCPUs (Intel Xeon).", "r²SCAN single point with density of states (8 atoms, 180 k-points, 1,440-point k-mesh for the density of states): 10 s on 16 vCPUs (Intel Xeon).", "r²SCAN+SOC single point with density of states (8 atoms, 180 k-points, 1,440-point k-mesh for the density of states): 27 s on 16 vCPUs (Intel Xeon).", "Together these used 2.8 vCPU-hours."]}}